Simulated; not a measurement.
{"formula": "V2O2(AsO4)", "space_group": "P2_12_12_1", "property": "magnetic ground state among collinear orders", "method": {"name": "r²SCAN+U (U = 1 eV on V)", "program": "dft", "known_error": "On oxides and halides with a U in our tests, it told rightly whether a magnet has a net moment or is an antiferromagnet in 158 of 184, missed measured ordered moments by 0.3 μB on average, and gave an order to 10 of 11 that really have none. Its competing phases and elements may have used one too. Put on one zero, their energies agreed within 0.13 meV per atom in nine of ten, but about one magnetic run in fifty ended in another state."}, "notes": ["The moments are spins alone, and a site's is that within a sphere whose radius is about 0.4 of its atom's shortest bond.", "A label such as V1 counts that element's sites, in the structure's order.", "In our tests on oxides, the gap in r²SCAN with a U missed measured ones by 0.5 eV on average, and was about as often too wide as too narrow."], "caution": "Some of these results are doubtful; see the notes after them.", "structure": {"cell": {"a": 4.758, "b": 8.849, "c": 9.468}, "sites": [["V", "4a", 0.1021, 0.1668, 0.3929], ["V", "4a", 0.1156, 0.5079, 0.4044], ["As", "4a", 0.1118, 0.1593, 0.8085], ["O", "4a", 0.0828, 0.1557, 0.9838], ["O", "4a", 0.0868, 0.8376, 0.0177], ["O", "4a", 0.1052, 0.5147, 0.0064], ["O", "4a", 0.2071, 0.6626, 0.7727], ["O", "4a", 0.214, 0.6779, 0.2646], ["O", "4a", 0.2158, 0.9989, 0.2519]], "relaxed_in": "r²SCAN+U (U = 1 eV on V)", "starting_structure": "a calculated one from the Materials Project"}, "values": {"magnetic_order": "ferromagnetic", "kind_of_order_is_decided_in_this_method": false, "net_moment_μB_per_formula_unit": 3.0, "magnetisation_T": 0.35, "site_moments_μB": {"V1": 1.43, "V2": 0.88, "O2": -0.06, "O3": -0.16}, "list_of_orders": [{"order": "parallel spins", "energy_meV_per_magnetic_atom": 0}, {"order": "spins opposed in none of the V1–V2 pairs at 3.02 Å, half at 3.31 Å and none at 3.38 Å", "energy_meV_per_magnetic_atom": 0.0}, {"order": "spins opposed in none of the V1–V2 pairs at 3.02 Å, all at 3.31 Å and none at 3.38 Å", "energy_meV_per_magnetic_atom": 1.3}, {"order": "spins opposed in half of the V1–V2 pairs at 3.02 Å, half at 3.31 Å and none at 3.38 Å", "energy_meV_per_magnetic_atom": 4.8}, {"order": "spins opposed in all of the V1–V2 pairs at 3.02 Å, none at 3.31 Å and all at 3.38 Å", "energy_meV_per_magnetic_atom": 53}]}, "ground_state": {"method": "r²SCAN+U", "program": "dft", "energy_above_hull_meV_per_atom": 0}, "notes_on_the_results": {"notes": ["By their coarse meshes of k-points, the list's energies can be several meV off.", "The magnetic order is undecided, since the lowest states are too close to rank with confidence. The values are for one of them. The pairs that O bridges at over 140° are V–O–V at 3.38 Å (142°).", "This is the lowest state found from 51 collinear starts. The list's distances and energies, per V, are from rougher runs with fewer k-points, on the structure relaxed from parallel spins. In the rougher runs, an opposed order at +1.3 meV per V has a gap in r²SCAN+U that is 0.09 eV wider than parallel spins'. The list leaves out further states, from +8.6 up.", "The electrons with a U may settle in several states, and this is the lowest that a search found in this cell."]}}